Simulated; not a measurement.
{"material": "amorphous Zr₀.₆Sm₀.₄O₁.₈ on 4H-SiC", "family": "amorphous insulators on GaN and silicon carbide", "design": {"channel": "4H-SiC", "host": "Zr", "guest": "Sm", "share": 0.4, "nitrogen": 0}, "what": "one cell of amorphous Zr₀.₆Sm₀.₄O₁.₈", "formula": "Sm14Zr21O63", "method": "Quenched from the melt with the learned potential PET-MAD, which also gave the vibrations, and relaxed with its cell in r²SCAN (our DFT code). The gap with vibrations is from one snapshot, so its difference from the gap at rest is noisy. A gap is at Γ. It passes over one filled level for every 20 anions, and up to as many empty ones that are spread over fewer than ten atoms. The optical permittivity is from r²SCAN in VASP.", "check_against_measurements": {"summary": "Barriers for holes were compared with 18 photoemission values from three groups, mostly of simple oxides on GaN. A change of insulator within one group's values was 0.63 eV off, against 1.03 eV for predicting no change, but among the metal oxides alone it was hardly better than predicting no change. Barriers for electrons failed the same check (1.6 eV off, no better than no change), and oxynitrides, the interface's own dipole and the other properties are unchecked.", "properties": {"barrier for holes": {"bar": "missed, with an error in a change of 0.63 eV, where 0.5 was allowed and predicting no change gives 1.03", "least_change_taken_as_resolved": "0.65 eV"}}, "failed": {"barrier for electrons": "an error in a change of 1.63 eV, against a bar of 0.50 and 1.60 for predicting no change"}}, "known_limit": "Against 12 measured cases on GaN and SiC, ten of this method's conduction edges were within about 0.8 eV, as often high as low. MgO's was about 3 eV too low, and that of an oxide of Al and Ti 1.5 eV too high. So a change in the barrier for electrons between insulators was no better than predicting none. Where our DFT code holds a lanthanide's 4f shell in the core, it uses pslibrary's PAW files with an added f projector. That projector was set by agreement with VASP, so a repeat in VASP isn't wholly independent.", "caveats": ["The learned potential treated Sm as Y. DFT has Sm with its 4f shell in the core, so the edges leave out any 4f levels.", "By our own rule, a cell is partly crystallised if its cations' strongest Bragg peak is over half a perfect crystal's. Glassy ones have 0.15 to 0.4 of it, and some lie between.", "The hybrid's gaps of these glasses can miss those of real films by about 2 eV either way. Silica's is 9.9 eV against a measured 8.9 (Afanas'ev and Stesmans, 2000), and MgO's barriers on GaN are 2.3 eV for holes and 0.1 for electrons, against a measured 1.2 and 2.8 (Supardan and colleagues, 2019)."], "quench_ps": 13.8, "partly_crystallised": false, "density_g_cm3": 5.846, "optical_permittivity_zz": 4.061, "gap_ev": {"r2scan": 4.356, "hse06": 5.422, "dielectric_dependent_pbe0": 6.152, "dielectric_dependent_pbe0_with_vibrations": 6.042}, "cations": {"Sm": {"anions_around": 6.714, "median_bond_angstrom": 2.37}, "Zr": {"anions_around": 6.143, "median_bond_angstrom": 2.119}}, "largest_force_left_ev_angstrom": 0.039, "structure_from_learned_potential": {"lattice_angstrom": [[11.174, 0.0, 0.0], [0.0, 11.174, 0.0], [0.0, 0.0, 11.174]], "sites_fractional": [["O", 0.8088, 0.3609, 0.8072], ["O", 0.7528, 0.039, 0.8886], ["O", 0.3146, 0.4018, 0.3077], ["O", 0.6596, 0.8516, 0.4021], ["Sm", 0.2532, 0.7878, 0.2757], ["Zr", 0.8628, 0.1926, 0.8489], ["O", 0.0525, 0.2263, 0.5461], ["Sm", 0.9187, 0.2946, 0.2069], ["Zr", 0.0517, 0.6912, 0.8484], ["O", 0.5845, 0.2762, 0.0977], ["O", 0.1707, 0.9969, 0.374], ["Sm", 0.6035, 0.185, 0.2873], ["O", 0.7636, 0.5425, 0.9597], ["O", 0.2814, 0.713, 0.0768], ["O", 0.0113, 0.3952, 0.3452], ["Sm", 0.0408, 0.5946, 0.452], ["O", 0.8781, 0.804, 0.8321], ["O", 0.1658, 0.7651, 0.459], ["Sm", 0.1554, 0.2384, 0.0055], ["Zr", 0.6816, 0.3428, 0.6792], ["O", 0.1708, 0.1989, 0.236], ["O", 0.3999, 0.5313, 0.5897], ["Zr", 0.7557, 0.65, 0.8055], ["O", 0.0269, 0.2844, 0.8561], ["Zr", 0.8861, 0.192, 0.4994], ["Zr", 0.3183, 0.0946, 0.3387], ["Zr", 0.4284, 0.2242, 0.5993], ["O", 0.799, 0.1667, 0.6758], ["Sm", 0.4573, 0.974, 0.1297], ["O", 0.2182, 0.0988, 0.8867], ["O", 0.3751, 0.6507, 0.3343], ["O", 0.9564, 0.1233, 0.324], ["O", 0.8039, 0.3548, 0.5471], ["Sm", 0.162, 0.1302, 0.702], ["Zr", 0.032, 0.9113, 0.4609], ["Zr", 0.2286, 0.7924, 0.6311], ["Zr", 0.9382, 0.4458, 0.9245], ["O", 0.2457, 0.9757, 0.1487], ["Zr", 0.7185, 0.4319, 0.4019], ["O", 0.9303, 0.7668, 0.501], ["O", 0.55, 0.3947, 0.3021], ["Zr", 0.685, 0.4249, 0.0757], ["Zr", 0.6896, 0.8468, 0.2196], ["Sm", 0.1699, 0.5396, 0.0896], ["Zr", 0.0715, 0.0421, 0.2143], ["O", 0.1245, 0.6476, 0.6667], ["O", 0.3901, 0.058, 0.6628], ["O", 0.0489, 0.8402, 0.0062], ["O", 0.1894, 0.8078, 0.8088], ["O", 0.1331, 0.5286, 0.8845], ["O", 0.5145, 0.5039, 0.0755], ["O", 0.1754, 0.4645, 0.5169], ["O", 0.8252, 0.3052, 0.0205], ["O", 0.6125, 0.5836, 0.4443], ["O", 0.9716, 0.0431, 0.8038], ["Zr", 0.758, 0.7076, 0.4688], ["Sm", 0.8078, 0.9467, 0.6893], ["O", 0.5524, 0.2292, 0.7454], ["O", 0.9912, 0.0971, 0.0558], ["Zr", 0.1589, 0.3267, 0.4104], ["O", 0.0387, 0.3886, 0.0763], ["O", 0.4908, 0.1177, 0.4385], ["O", 0.847, 0.5537, 0.4476], ["O", 0.1352, 0.9468, 0.6114], ["O", 0.6368, 0.0172, 0.1984], ["O", 0.8245, 0.864, 0.0942], ["O", 0.2881, 0.3794, 0.0451], ["O", 0.9848, 0.6194, 0.021], ["O", 0.4156, 0.1666, 0.2005], ["O", 0.5482, 0.793, 0.1347], ["O", 0.9229, 0.574, 0.7847], ["O", 0.6224, 0.9683, 0.6617], ["O", 0.5625, 0.3452, 0.5326], ["O", 0.8106, 0.7137, 0.2706], ["O", 0.4311, 0.9348, 0.944], ["O", 0.0199, 0.8716, 0.2676], ["Sm", 0.5327, 0.0423, 0.808], ["Zr", 0.9083, 0.9465, 0.9561], ["O", 0.7706, 0.2495, 0.3542], ["O", 0.0884, 0.641, 0.2496], ["O", 0.3796, 0.6031, 0.8151], ["O", 0.7798, 0.4447, 0.2225], ["Sm", 0.4597, 0.6755, 0.9958], ["O", 0.4117, 0.7873, 0.6137], ["Zr", 0.5009, 0.6427, 0.6964], ["Sm", 0.5092, 0.9305, 0.5089], ["Zr", 0.9531, 0.7342, 0.1621], ["Sm", 0.2428, 0.4832, 0.7115], ["O", 0.2826, 0.2038, 0.4773], ["O", 0.2893, 0.2923, 0.6979], ["O", 0.5906, 0.7162, 0.8506], ["O", 0.72, 0.7406, 0.6427], ["Sm", 0.2332, 0.9192, 0.9579], ["O", 0.8914, 0.0083, 0.5249], ["O", 0.6446, 0.5221, 0.7159], ["Zr", 0.4238, 0.3567, 0.157], ["Zr", 0.4366, 0.513, 0.4109], ["O", 0.3997, 0.9269, 0.3279]]}, "structure_after_r2scan": {"lattice_angstrom": [[11.304, -0.089, 0.053], [-0.089, 11.362, -0.202], [0.053, -0.202, 11.126]], "sites_fractional": [["O", 0.8094, 0.3576, 0.8102], ["O", 0.7537, 0.0387, 0.8936], ["O", 0.2938, 0.4292, 0.2681], ["O", 0.66, 0.8505, 0.4053], ["Sm", 0.2513, 0.7895, 0.2726], ["Zr", 0.857, 0.1886, 0.8482], ["O", 0.0602, 0.2556, 0.5358], ["Sm", 0.9115, 0.2937, 0.2062], ["Zr", 0.0485, 0.683, 0.8552], ["O", 0.5833, 0.2748, 0.0976], ["O", 0.1626, 0.0224, 0.3923], ["Sm", 0.5956, 0.1983, 0.3063], ["O", 0.7646, 0.5392, 0.961], ["O", 0.2821, 0.7143, 0.0788], ["O", 0.0146, 0.4083, 0.3415], ["Sm", 0.0394, 0.5925, 0.4544], ["O", 0.8762, 0.7974, 0.8334], ["O", 0.1608, 0.7664, 0.4623], ["Sm", 0.1543, 0.2313, 0.0066], ["Zr", 0.6869, 0.3374, 0.6798], ["O", 0.1633, 0.2059, 0.2364], ["O", 0.4165, 0.5067, 0.5916], ["Zr", 0.7559, 0.6419, 0.8071], ["O", 0.0233, 0.2745, 0.8495], ["Zr", 0.8943, 0.206, 0.5005], ["Zr", 0.315, 0.0983, 0.337], ["Zr", 0.4297, 0.2209, 0.5988], ["O", 0.7976, 0.1706, 0.6736], ["Sm", 0.4654, 0.9787, 0.1292], ["O", 0.2153, 0.0918, 0.8785], ["O", 0.3778, 0.6631, 0.3479], ["O", 0.951, 0.1314, 0.3265], ["O", 0.8138, 0.3666, 0.5525], ["Sm", 0.1399, 0.1295, 0.7001], ["Zr", 0.0419, 0.9094, 0.4715], ["Zr", 0.2284, 0.7787, 0.6361], ["Zr", 0.9397, 0.442, 0.9201], ["O", 0.2388, 0.9853, 0.1564], ["Zr", 0.7105, 0.4349, 0.4138], ["O", 0.9109, 0.7913, 0.5169], ["O", 0.5238, 0.3982, 0.3097], ["Zr", 0.6849, 0.42, 0.0709], ["Zr", 0.695, 0.855, 0.2238], ["Sm", 0.1742, 0.5308, 0.0994], ["Zr", 0.0658, 0.0446, 0.2227], ["O", 0.1196, 0.6365, 0.659], ["O", 0.3997, 0.0573, 0.6562], ["O", 0.0438, 0.836, 0.0045], ["O", 0.1935, 0.7851, 0.8145], ["O", 0.1288, 0.5245, 0.8838], ["O", 0.5179, 0.4974, 0.0732], ["O", 0.2107, 0.4802, 0.4871], ["O", 0.8239, 0.3029, 0.017], ["O", 0.6053, 0.5823, 0.4555], ["O", 0.9657, 0.039, 0.807], ["Zr", 0.748, 0.7061, 0.4663], ["Sm", 0.817, 0.9304, 0.6757], ["O", 0.5496, 0.2359, 0.7455], ["O", 0.9913, 0.0902, 0.0626], ["Zr", 0.1617, 0.3332, 0.3926], ["O", 0.0358, 0.3876, 0.071], ["O", 0.4786, 0.1099, 0.4407], ["O", 0.8399, 0.5588, 0.4441], ["O", 0.1448, 0.934, 0.626], ["O", 0.6413, 0.0226, 0.2136], ["O", 0.8318, 0.8731, 0.1033], ["O", 0.2942, 0.3712, 0.0276], ["O", 0.9822, 0.6168, 0.0238], ["O", 0.4093, 0.1722, 0.201], ["O", 0.5576, 0.7992, 0.1336], ["O", 0.9223, 0.5678, 0.7854], ["O", 0.6292, 0.9636, 0.6552], ["O", 0.5848, 0.3186, 0.5221], ["O", 0.8116, 0.7195, 0.2698], ["O", 0.4331, 0.9335, 0.9388], ["O", 0.0267, 0.8759, 0.2766], ["Sm", 0.5409, 0.0456, 0.8073], ["Zr", 0.906, 0.9442, 0.9557], ["O", 0.7741, 0.2559, 0.3623], ["O", 0.082, 0.648, 0.2511], ["O", 0.3877, 0.5971, 0.8087], ["O", 0.7609, 0.4375, 0.2282], ["Sm", 0.4637, 0.6697, 0.9951], ["O", 0.4083, 0.7717, 0.6166], ["Zr", 0.5112, 0.6333, 0.6866], ["Sm", 0.4983, 0.9223, 0.5091], ["Zr", 0.9545, 0.7382, 0.1622], ["Sm", 0.2484, 0.4755, 0.7094], ["O", 0.3054, 0.2408, 0.4533], ["O", 0.2849, 0.2812, 0.6932], ["O", 0.5955, 0.7089, 0.8488], ["O", 0.7102, 0.7278, 0.644], ["Sm", 0.2334, 0.9182, 0.9569], ["O", 0.9345, 0.0335, 0.5458], ["O", 0.649, 0.5125, 0.7168], ["Zr", 0.4234, 0.3561, 0.1469], ["Zr", 0.4069, 0.5124, 0.4066], ["O", 0.3929, 0.9319, 0.3222]]}, "run_times": ["r²SCAN and HSE06 on the channel's crystal in our DFT code (8 atoms): 8 s on 16 vCPUs (Intel Xeon).", "melt, quench and vibrations of the glass with PET-MAD, 6 runs (98 atoms): 1,006 to 2,335 s each on 4 vCPUs (AMD EPYC, Intel Xeon).", "r²SCAN relaxation of the glass in our DFT code, 6 runs (98 atoms): 217 to 814 s each on 16 vCPUs (Intel Xeon).", "levels of the glass in our DFT code, once with HSE06 and twice with dielectric-dependent PBE0, 6 runs (98 atoms): 356 to 635 s each on 16 vCPUs (Intel Xeon).", "melt and quench of the insulator on the channel with PET-MAD, 10 runs (278 atoms): 809 to 1,934 s each on 16 vCPUs (AMD EPYC, Intel Xeon).", "r²SCAN relaxation of the stack in our DFT code, 10 runs (374 atoms): 261 to 964 s each on 16 vCPUs (Intel Xeon)."]}